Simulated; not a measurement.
{"formula": "HgCo(SCN)4", "space_group": "I-4", "property": "infrared spectrum", "method": {"name": "r²SCAN, from the harmonic vibrations at Γ and the Born charges, with those charges from Berry phases, and with the electronic permittivity in HSE06", "program": "dft", "known_error": "In our tests of r²SCAN on 200 measured infrared and Raman lines of 41 crystals, half of the frequencies were within 1.6% and nine in ten within 7%, soft ones worst, but no intensity was compared with a measurement; none of those tests was on a magnet."}, "notes": ["In our tests HSE06's electronic permittivity was 5% below the measured one in MnO, and 7 to 25% below PBEsol+U's in four oxides.", "By symmetry, the optical modes are 9A, seen in Raman spectra alone; and 10B + 10E, seen in both Raman and infrared spectra.", "Only a few kinds of bond are examined in naming a mode's motion, so it may also stretch others.", "The lines are at their harmonic, transverse frequencies. Stability away from Γ wasn't calculated. Intensities are areas, averaged over directions and for a mole of the formula as it's written. A relative one has the largest as 100, and is null where symmetry forbids the line. Brackets give the direction of the field that is absorbed. Only the main shares of the kinetic energy are given.", "The values leave out spin–orbit coupling.", "The remaining notes are on the crystal's structure and ground state.", "r²SCAN can choose the wrong magnetic order, or give one to a crystal that really has none."], "caution": "The crystal's structure or ground state is in some doubt; see the notes after the results.", "structure": {"cell": {"a": 11.1, "c": 4.589}, "sites": [["Hg", "2a", 0, 0, 0], ["Co", "2c", 0, 0.5, 0.25], ["C", "8g", 0.0742, 0.2777, 0.8883], ["N", "8g", 0.0451, 0.3632, 0.0183], ["S", "8g", 0.1179, 0.16, 0.7018]], "relaxed_in": "r²SCAN", "starting_structure": "a calculated one from the Materials Project"}, "values": {"infrared_active_lines": 20, "strongest_line_cm-1": 2166, "its_intensity_km_per_mol": 4997, "total_intensity_km_per_mol": 6612, "highest_polar_longitudinal_frequency_cm-1": 2193, "lines": [{"frequency_cm-1": 32, "symmetry": "B (∥ c)", "relative_intensity": 0, "raman_active": true, "kinetic_energy": "Hg 50%, Co 16%"}, {"frequency_cm-1": 62, "symmetry": "E (⊥ c)", "relative_intensity": 0, "raman_active": true, "kinetic_energy": "Hg 42%, S 19%"}, {"frequency_cm-1": 65, "symmetry": "A", "relative_intensity": null, "raman_active": true, "kinetic_energy": "S 77%", "motion": "shifts SCN groups"}, {"frequency_cm-1": 72, "symmetry": "E (⊥ c)", "relative_intensity": 0, "raman_active": true, "kinetic_energy": "S 79%", "motion": "shifts SCN groups"}, {"frequency_cm-1": 82, "symmetry": "B (∥ c)", "relative_intensity": 0, "raman_active": true, "kinetic_energy": "S 81%", "motion": "shifts SCN groups"}, {"frequency_cm-1": 103, "symmetry": "A", "relative_intensity": null, "raman_active": true, "kinetic_energy": "N 69%, S 18%", "motion": "turns SCN groups"}, {"frequency_cm-1": 131, "symmetry": "E (⊥ c)", "relative_intensity": 0, "raman_active": true, "kinetic_energy": "N 71%, C 18%", "motion": "turns SCN groups"}, {"frequency_cm-1": 168, "symmetry": "B (∥ c)", "relative_intensity": 0, "raman_active": true, "kinetic_energy": "S 55%, C 21%, N 17%", "motion": "shifts SCN groups"}, {"frequency_cm-1": 174, "symmetry": "B (∥ c)", "relative_intensity": 0, "raman_active": true, "kinetic_energy": "N 60%, C 19%, S 16%", "motion": "turns SCN groups"}, {"frequency_cm-1": 181, "symmetry": "E (⊥ c)", "relative_intensity": 3, "raman_active": true, "kinetic_energy": "N 38%, S 29%, C 22%", "motion": "shifts SCN groups"}, {"frequency_cm-1": 183, "symmetry": "A", "relative_intensity": null, "raman_active": true, "kinetic_energy": "N 46%, S 28%, C 26%", "motion": "shifts SCN groups"}, {"frequency_cm-1": 211, "symmetry": "B (∥ c)", "relative_intensity": 0, "raman_active": true, "kinetic_energy": "N 61%, S 28%", "motion": "turns SCN groups"}, {"frequency_cm-1": 216, "symmetry": "E (⊥ c)", "relative_intensity": 1, "raman_active": true, "kinetic_energy": "S 61%, N 30%", "motion": "turns SCN groups"}, {"frequency_cm-1": 222, "symmetry": "A", "relative_intensity": null, "raman_active": true, "kinetic_energy": "S 61%, N 31%", "motion": "turns SCN groups"}, {"frequency_cm-1": 233, "symmetry": "A", "relative_intensity": null, "raman_active": true, "kinetic_energy": "S 69%, N 20%", "motion": "shifts SCN groups"}, {"frequency_cm-1": 299, "symmetry": "B (∥ c)", "relative_intensity": 1, "raman_active": true, "kinetic_energy": "Co 53%, S 36%"}, {"frequency_cm-1": 310, "symmetry": "E (⊥ c)", "relative_intensity": 7, "raman_active": true, "kinetic_energy": "Co 57%, S 33%"}, {"frequency_cm-1": 450, "symmetry": "A", "relative_intensity": null, "raman_active": true, "kinetic_energy": "C 73%, N 22%", "motion": "bends SCN groups"}, {"frequency_cm-1": 451, "symmetry": "B (∥ c)", "relative_intensity": 0, "raman_active": true, "kinetic_energy": "C 71%, N 25%", "motion": "bends SCN groups"}, {"frequency_cm-1": 452, "symmetry": "E (⊥ c)", "relative_intensity": 0, "raman_active": true, "kinetic_energy": "C 71%, N 24%", "motion": "bends SCN groups"}, {"frequency_cm-1": 470, "symmetry": "B (∥ c)", "relative_intensity": 0, "raman_active": true, "kinetic_energy": "C 71%, N 21%", "motion": "bends SCN groups"}, {"frequency_cm-1": 470, "symmetry": "A", "relative_intensity": null, "raman_active": true, "kinetic_energy": "C 71%, N 20%", "motion": "bends SCN groups"}, {"frequency_cm-1": 472, "symmetry": "E (⊥ c)", "relative_intensity": 0, "raman_active": true, "kinetic_energy": "C 72%, N 19%", "motion": "bends SCN groups"}, {"frequency_cm-1": 833, "symmetry": "A", "relative_intensity": null, "raman_active": true, "kinetic_energy": "N 41%, S 34%, C 25%", "motion": "stretches C–S"}, {"frequency_cm-1": 834, "symmetry": "B (∥ c)", "relative_intensity": 0, "raman_active": true, "kinetic_energy": "N 41%, S 33%, C 25%", "motion": "stretches C–S"}, {"frequency_cm-1": 835, "symmetry": "E (⊥ c)", "relative_intensity": 2, "raman_active": true, "kinetic_energy": "N 41%, S 33%, C 25%", "motion": "stretches C–S"}, {"frequency_cm-1": 2156, "symmetry": "B (∥ c)", "relative_intensity": 15, "raman_active": true, "kinetic_energy": "C 58%, N 41%", "motion": "stretches C–N"}, {"frequency_cm-1": 2166, "symmetry": "E (⊥ c)", "relative_intensity": 100, "raman_active": true, "kinetic_energy": "C 59%, N 41%", "motion": "stretches C–N"}, {"frequency_cm-1": 2189, "symmetry": "A", "relative_intensity": null, "raman_active": true, "kinetic_energy": "C 58%, N 41%", "motion": "stretches C–N"}]}, "ground_state": {"method": "r²SCAN", "program": "dft", "energy_above_hull_meV_per_atom": 293, "magnetic_order": "ferromagnetic", "kind_of_order_is_decided_in_this_method": false}, "notes_on_the_results": {"notes": ["The Born charges, as means over directions and each element's atoms, are 2.07 for Hg, 2.39 for Co, 1.02 for C, −1.24 for N and −0.89 for S. A line's dipole needn't follow from the mean Born charges, since their principal values run from 1.36 to 2.43 for Hg, from −0.16 to 3.16 for C, from −2.79 to −0.41 for N and from −1.92 to −0.24 for S.", "The remaining notes are on the crystal's structure and ground state.", "The magnetic order is undecided, since the lowest states are too close to rank with confidence.", "The gap depends on the order: in r²SCAN and on the same k-points, another state, with opposed spins and no net moment, has a gap that is 0.13 eV wider.", "Without a U, the gap in r²SCAN of a compound with moments on an open d shell can be several times too narrow."]}, "run_times": {"this_property": ["r²SCAN finite-difference Γ-point phonons with their ground state (14 atoms, 48 k-points, spin-polarised): 3.6 min on 16 vCPUs (Intel Xeon).", "r²SCAN single point with Berry-phase polarisation, 23 runs (14 atoms, 7×7×7 k-mesh, spin-polarised): 16 s to 3.0 min each on 16 vCPUs, summing to 19 min.", "HSE06 single point (14 atoms, 24 k-points, spin-polarised): 19 s on 16 vCPUs (AMD EPYC).", "HSE06 DFPT permittivity and Born charges with their ground state (14 atoms, 24 k-points, further k-points of its own for the field's response, spin-polarised): 4.0 min on 32 vCPUs (Intel Xeon).", "Together these used 8.3 vCPU-hours."]}}